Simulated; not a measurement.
{"formula": "NaDyS2", "space_group": "R-3m", "property": "lattice thermal conductivity", "of": {"temperature_K": 300}, "method": {"name": "the phonons' Boltzmann equation with three-phonon, four-phonon and isotope scattering, and wave-like tunnelling between branches, on forces from r²SCAN", "program": "Our DFT code, phono3py 4.13 and FourPhonon 1.3, with our own scripts for the force constants", "known_error": "In our test of r²SCAN near 300 K on 44 crystals that are bonded in three dimensions, it lay typically 13% above single crystals' measured values and 50% above polycrystals', and one in ten was off by a factor of 2."}, "notes": ["The crystal is taken as perfectly ordered, and any mixing of its elements on one kind of site, as in a solid solution, would usually lower the conductivity, and greatly if their masses differ widely.", "The conductivity is a mean over directions, for the perfect lattice as it is at 0 K, whether or not that survives to this temperature.", "The force constants were fitted to the forces in 108 randomly displaced supercells, with Born charges found by perturbation theory in our DFT code with r²SCAN.", "The strongest bonds set the cubic forces' share, which says little of a loosely held atom.", "The carriers' medians are weighted by the heat that each mode carries, and that of the free path needn't be the product of the other two. These medians follow whichever modes still carry the heat, so more scattering can raise them.", "The carriers' speed along a direction is only its part that way, and the figures that name no direction are of the mean.", "Branches are counted from the lowest at each wavevector.", "The phonons' mesh has 3,249 wavevectors, and a listed mode's share of the heat is that of all its equivalent wavevectors together. The modes nearest Γ also stand for the longer waves that the mesh misses, so their shares, and those of the lowest frequencies, depend on the mesh.", "Tunnelling between branches is in the conductivity, and is left out of the shares of the heat and of the medians.", "The grains' walls are taken to scatter every phonon. The values by axis within one grain include tunnelling.", "The 4f levels of Dy, which scatter phonons and hold heat in a real crystal, are left out.", "Wavevectors q are in the reciprocal axes of the conventional cell.", "Our tests of these vibrations against measurement had no crystal with a partly filled 4f shell in the core.", "The remaining notes are on the crystal's structure and ground state.", "Dy is calculated as trivalent, with its 4f electrons held in the core, so their moment and levels are left out. Its PAW file is pslibrary's, regenerated with an added f projector that was set by agreement with VASP.", "The gap in r²SCAN is usually too narrow, but the 4f levels that are left out, above all Pr's and Tb's, can really lie inside a wide gap, and make the real one narrower still."], "caution": "The crystal's structure or ground state is in some doubt; see the notes after the results.", "values": {"conductivity_W_per_m_K": 4.2, "conductivity_by_axis_W_per_m_K": {"a": 5.2, "b": 5.2, "c": 2.2}, "isotopically_pure_conductivity_W_per_m_K": 4.2, "conductivity_in_100_nm_grains_W_per_m_K": 3.0, "conductivity_by_axis_within_one_100_nm_grain_W_per_m_K": {"a": 4.0, "b": 4.0, "c": 1.1}, "frequency_below_which_heat_is_carried_in_100_nm_grains_cm-1": {"50%": 78, "90%": 156}, "percent_of_heat_by_the_lowest_three_branches_in_100_nm_grains": 85, "lattice_thermal_diffusivity_mm2_per_s": 2.5, "isochoric_heat_capacity_MJ_per_m3_K": 1.71, "heat_carriers": {"median_free_path_nm": 20, "median_speed_km_per_s": 2.3, "median_lifetime_ps": 8.8, "percent_of_heat_capacity_that_carries_half_the_heat": 2.6}, "heat_carriers_along_the_best_direction": {"median_speed_km_per_s": 1.7, "median_lifetime_ps": 8.2, "percent_of_heat_capacity_that_carries_half_the_heat": 2.1}, "heat_carriers_along_the_worst_direction": {"median_speed_km_per_s": 2.0, "median_lifetime_ps": 34, "percent_of_heat_capacity_that_carries_half_the_heat": 0.07}, "frequency_below_which_heat_is_carried_cm-1": {"50%": 67, "90%": 132}, "percent_of_heat_by_frequency_cm-1": {"0 to 25": 14, "25 to 50": 21, "50 to 75": 23, "75 to 100": 21, "100 to 125": 10, "125 to 150": 3, "150 to 175": 2, "175 to 200": 1, "200 to 225": 2, "over 225": 4}, "percent_of_heat_by_branch": {"1": 16, "2": 35, "3": 39, "4": 2, "5": 2, "6": 1, "7 to 12": 6}, "modes_that_carry_the_most_heat": [{"branch": 3, "at": "q = (1/19, 0, 0)", "equivalent_wavevectors": 6, "frequency_cm-1": 26, "speed_km_per_s": 5.0, "lifetime_ps": 54, "percent_of_heat": 4.7}, {"branch": 2, "at": "q = (1/19, 0, 1/3)", "equivalent_wavevectors": 6, "frequency_cm-1": 20, "speed_km_per_s": 2.6, "lifetime_ps": 190, "percent_of_heat": 4.1}, {"branch": 3, "at": "q = (0, 0, 1/3)", "equivalent_wavevectors": 2, "frequency_cm-1": 22, "speed_km_per_s": 3.8, "lifetime_ps": 180, "percent_of_heat": 3.8}, {"branch": 1, "at": "q = (1/19, 0, 1/3)", "equivalent_wavevectors": 6, "frequency_cm-1": 19, "speed_km_per_s": 2.5, "lifetime_ps": 81, "percent_of_heat": 1.7}, {"branch": 2, "at": "q = (1/19, 0, 0)", "equivalent_wavevectors": 6, "frequency_cm-1": 16, "speed_km_per_s": 3.0, "lifetime_ps": 49, "percent_of_heat": 1.6}, {"branch": 3, "at": "q = (0, 1/19, 1/3)", "equivalent_wavevectors": 6, "frequency_cm-1": 32, "speed_km_per_s": 4.1, "lifetime_ps": 27, "percent_of_heat": 1.6}, {"branch": 1, "at": "q = (0, 1/19, 1/3)", "equivalent_wavevectors": 6, "frequency_cm-1": 20, "speed_km_per_s": 2.6, "lifetime_ps": 66, "percent_of_heat": 1.5}, {"branch": 2, "at": "q = (2/19, 0, 1/3)", "equivalent_wavevectors": 6, "frequency_cm-1": 31, "speed_km_per_s": 2.6, "lifetime_ps": 72, "percent_of_heat": 1.2}], "heat_capacity_weighted_anharmonic_linewidth_percent_of_frequency": 2.1, "cubic_forces_at_classical_thermal_displacements_percent_of_harmonic": 20, "four_phonon_percent_of_heat_carrying_phonons_scattering": 10, "tunnelling_percent_of_conductivity": 2}, "structure": {"cell": {"a": 3.969, "c": 19.847}, "sites": [["Na", "3a", 0, 0, 0], ["Dy", "3b", 0, 0, 0.5], ["S", "6c", 0, 0, 0.2427]], "relaxed_in": "r²SCAN", "starting_structure": "a calculated one from the Materials Project"}, "ground_state": {"method": "r²SCAN", "program": "our DFT code", "energy_above_hull_meV_per_atom": 0, "magnetic_order_without_4f_moments": "none"}, "notes_on_the_results": {"notes": ["The conductivity would be 13% higher without four-phonon scattering, and 2% lower in the relaxation-time approximation.", "Our own correction for the longest sound waves, which phono3py's mesh samples poorly, gives 8% of the conductivity.", "By the fitted force constants, the lowest optical mode at Γ is 121 cm⁻¹, moving the atoms mostly perpendicular to c, with 75% of its kinetic energy on Na and 21% on Dy; and the lowest mode of the waves that double the cell, at q = (0, 0, 3/2), is 41 cm⁻¹, moving the atoms mostly perpendicular to c, with 80% of its kinetic energy on Dy and 20% on S. A mode can be low because its atoms are heavy, so these shares needn't show which atom is held most loosely.", "A separate calculation of its harmonic spectrum, by frozen waves, found no imaginary mode at its own wavevectors.", "The remaining notes are on the crystal's structure and ground state.", "Learned potentials relaxed some other structures of this formula and put them higher, and DFT didn't calculate them, so one may still be lower."]}, "run_times": {"this_property": ["Drawing of randomly displaced supercells: 1 s on 4 vCPUs (Intel Xeon).", "Our DFT code, r²SCAN single point, 104 runs: from 8 s (16 atoms, 2×2×2 k-mesh) to 39 s (32 atoms, 12 k-points) on 4 vCPUs (AMD EPYC), summing to 34 min.", "Our DFT code, r²SCAN single point, 8 runs: from 11 s (28 atoms, 18 k-points) to 19 s (32 atoms, 24 k-points) on 16 vCPUs (AMD EPYC), summing to 2.0 min.", "Our DFT code, r²SCAN DFPT permittivity and Born charges with their ground state (4 atoms, 108 k-points, 256-point k-mesh for the field's response in a reduced basis, 400-point k-mesh for the sum of the electric susceptibility): 66 s on 4 vCPUs (AMD EPYC).", "phono3py and FourPhonon, phonon Boltzmann transport with three-phonon scattering and randomly sampled four-phonon processes, after a fit of force constants to given forces (4 atoms, 3,249 three-phonon q-points): 3.1 min on 16 vCPUs (AMD EPYC).", "Together these used 3.7 vCPU-hours."]}}